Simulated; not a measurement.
{"formula": "MoPt9Cu2", "space_group": "P4/mmm", "property": "orbital make-up of the electronic states", "method": {"name": "r²SCAN, with Löwdin's projections of the states", "program": "our DFT code", "known_error": "In our tests on 61 crystals, our DFT code and VASP agreed within 0.05 eV on a centre and 1 point on a share nine times in ten, but another choice of orbitals often changes a share by 10 to 60% of itself, and typically moves a centre by 0.1 eV, or by 0.3 for an early metal's d and 0.7 for a metal's p."}, "notes": ["Our DFT code projects the states on free atoms' orbitals, made orthogonal by Löwdin's method, and our own script averages over energy, so counts and shares are approximate.", "A shell's centre is the mean energy of the middle 80% of its filled states, over all its element's atoms, and its marks are the means around their 10% and 90% points. Its count includes its share of the bonds, so a formally empty shell has one too.", "Energies are from the Fermi level, and states are counted down to −12 eV, or −17 for Mo 4d. A shell may have gaps between its marks, so its centre is a mean and needn't be a level. Weight in a distant band can pull a mark far out, and the centre too.", "Densities of states are of both spins, and are converged to about 5%, except beside narrow peaks and in dips. Those at the Fermi level are averaged over about 0.1 eV, so beside a steep edge they take in its tail.", "The rest of the states lies in shells that aren't named, such as most elements' outer s, or in no orbital, as between the atoms. Most metals' empty p shells aren't projected on, so their neighbours' counts and shares take in part of that weight.", "These states are calculated without spin–orbit coupling, which would split Pt 5d."], "values": {"filled_shells": {"Mo 4d": {"electrons_per_atom": 5.1, "centre_eV": -3.55, "lower_mark_eV": -6.7, "upper_mark_eV": -0.4}, "Pt 5d": {"electrons_per_atom": 8.9, "centre_eV": -3.63, "lower_mark_eV": -6.2, "upper_mark_eV": -0.9}, "Cu 3d": {"electrons_per_atom": 9.7, "centre_eV": -2.13, "lower_mark_eV": -3.9, "upper_mark_eV": -0.8}}, "states_at_the_fermi_level_per_eV_per_atom": 0.97, "mean_states_per_eV_per_atom_in_ranges_from_the_fermi_level": {"−1.5 to 0 eV": 1.19, "−0.3 to 0 eV": 1.13, "0 to 0.3 eV": 0.8, "0 to 1.5 eV": 0.62}, "shares_at_the_fermi_level_percent": {"Pt 5d": 70, "Mo 4d": 12, "Cu 3d": 7, "the rest": 11}, "states_at_the_fermi_level_per_eV_per_atom_of_its_element": {"Mo 4d": 1.43, "Pt 5d": 0.9, "Cu 3d": 0.38}}, "structure": {"cell": {"a": 3.889, "c": 11.642}, "sites": [["Mo", "1a", 0, 0, 0], ["Pt", "1c", 0.5, 0.5, 0], ["Pt", "2e", 0, 0.5, 0.5], ["Pt", "2h", 0.5, 0.5, 0.3345], ["Pt", "4i", 0, 0.5, 0.167], ["Cu", "2g", 0, 0, 0.3374]], "relaxed_in": "r²SCAN", "starting_structure": "a calculated one from the Alexandria database"}, "ground_state": {"method": "r²SCAN", "program": "our DFT code", "energy_above_hull_meV_per_atom": 30, "magnetic_order": "none"}, "notes_on_the_results": {"notes": ["Within 1.5 eV of the Fermi level the density of states, per eV and atom and averaged over about 0.1 eV, is highest (1.61) at −0.75 eV. Within 1.5 eV of the Fermi level it is lowest (0.40) at the upper end of that range."]}, "run_times": {"this_property": ["Our DFT code, r²SCAN single point with density of states (12 atoms, 243 k-points, 1,734-point k-mesh for the density of states): 27 s on 16 vCPUs (AMD EPYC)."]}}